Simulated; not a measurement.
{"formula": "Ag5SbS4", "space_group": "Cmc2_1", "property": "point defect", "of": {"defect": "interstitial H"}, "method": {"name": "HSE06 supercell at one k-point, with the atoms held where r²SCAN left them after a search in PBEsol, and corrected for its size", "program": "VASP 6.6.1, with our DFT code for the band gap and the permittivities, and pydefect 0.10.1 for the correction", "known_error": "Hydrogen's levels were 0.09 eV from measured ones on average in eight semiconductors."}, "notes": ["Only its likeliest places were calculated, so a lower one may have been missed. Only the nearest neighbours are listed, so longer bonds may be left out.", "The remaining notes are on the crystal's structure and ground state.", "r²SCAN puts Cu's and Ag's filled d levels too high, so such a compound's gap is typically 0.6 to 1.1 eV too narrow, and can close."], "caution": "Some of these results are doubtful; see the notes after them.", "values": {"host_band_gap_eV": 1.56, "stable_charges": [1, -1], "transition_levels": [{"charges": "+1/-1", "above_valence_band_eV": 1.28, "below_conduction_band_eV": 0.28}]}, "structure": {"cell": {"a": 7.79, "b": 12.387, "c": 8.811}, "sites": [["Ag", "4a", 0, 0.1426, 0], ["Ag", "8b", 0.1927, 0.0592, 0.3485], ["Ag", "8b", 0.1845, 0.3776, 0.161], ["Sb", "4a", 0, 0.3267, 0.5645], ["S", "4a", 0, 0.0254, 0.6522], ["S", "4a", 0, 0.4843, 0.9713], ["S", "8b", 0.2318, 0.2659, 0.3974]], "relaxed_in": "r²SCAN", "starting_structure": "a measured one from the Crystallography Open Database"}, "ground_state": {"method": "r²SCAN", "program": "our DFT code", "energy_above_hull_meV_per_atom": 8, "magnetic_order": "none"}, "notes_on_the_results": {"notes": ["Charges from +1 to −1 were calculated, in a supercell of 60 atoms whose images lie 11.5 Å apart. There, at one mean-value k-point, away from Γ, VASP relaxed twelve defect structures with PBEsol, and then, with r²SCAN, the best at each charge that the defect held. A relaxation stops, often at its first step in the second functional, once it is predicted to gain under 4 meV more in the first or 8 meV in the second, and that gain is counted. One that runs out of steps may have up to 50 meV left. The size correction (after Kumagai and Oba) uses a static permittivity taken as 15.2 to 19.0 by axis. In our DFT code's perturbation theory with r²SCAN a polar vibration is too near zero in frequency to fix the permittivity, and that vibration is taken as real and very soft.", "VASP then ran HSE06 on three of the defect's structures and on the perfect cell, with the atoms held. Those are the states that were stable in r²SCAN or might become so, and the hybrid hasn't tested any other charge. The valence-band top is the perfect cell's highest level, moved by r²SCAN's step from its k-point to the true top, and the gap of 1.6 eV is HSE06's by our DFT code. These values leave out spin–orbit coupling, which narrows the ground state's gap by 0.03 eV.", "As the Fermi level rises through the gap, the defect's charge goes from +1 to −1. (+1/−1) lies 1.28 eV above the valence-band top and 0.28 eV below the conduction-band bottom. It takes more than one electron at once (negative U), and there the charge 0 lies 0.27 eV higher by a hydrogen-like estimate.", "Counting from the valence-band top, the study from r²SCAN's energies, in the same gap, has (+1/−1) at 1.24 eV.", "At a charge of +1, it has 1 S at 1.33 Å. At a charge of −1, it has 3 Ag at 1.83 Å, and one Ag atom has moved 0.7 Å towards it.", "At a charge of +1, 0 and −1 at least one starting structure didn't settle, or rearranged the whole cell, and is left out."]}, "run_times": {"this_property": ["Our DFT code, r²SCAN single point (20 atoms, 36 k-points): 21 s on 4 vCPUs (AMD EPYC).", "Our DFT code, HSE06 single point with band energies (20 atoms, 45 k-points, bands at 1 k-point): 5.5 min on 16 vCPUs (AMD EPYC).", "Our DFT code, r²SCAN single point with band energies (20 atoms, 48 k-points, bands at 4 k-points): 32 s on 4 vCPUs (AMD EPYC).", "Our DFT code, r²SCAN DFPT Γ-point phonons, permittivity and Born charges with their ground state (20 atoms, 60 k-points, further k-points of its own for the field's response): 5.0 min on 16 vCPUs (AMD EPYC).", "Our DFT code, r²SCAN DFPT Γ-point phonons with their ground state (20 atoms, 240 k-points): 7.7 min on 16 vCPUs (AMD EPYC).", "pydefect, finite-size charge corrections, 14 runs: 2 s each on 4 vCPUs, summing to 28 s.", "Its runs, timed or not, include those on the perfect crystal, and the semilocal search for the defect's structures."]}}